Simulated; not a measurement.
{"formula": "GeSe", "space_group": "Fm-3m", "property": "Seebeck coefficient against doping and temperature", "of": {"carriers": "electrons"}, "method": {"name": "Boltzmann equation at a constant relaxation time, on r²SCAN's bands with spin–orbit coupling", "program": "The DFT code and BoltzTraP2 26.3.1", "known_error": "In our tests on six undoped semimetals at 300 K, it had the wrong sign in four, and missed the measured coefficients by 9 to 177 μV/K. In later tests with the DFT code on ScAs and WSi₂, whose bands overlap by over 1 eV, it had the right signs, and missed their small coefficients by up to 7 μV/K. In our tests on 18 doped crystals with gaps under 1 eV in r²SCAN, it missed 76 measured coefficients by 24 μV/K in the median, and nine in ten by under 100."}, "notes": ["The undoped values hang on the gap, and the coefficient above all on the assumption that electrons and holes have the same relaxation time.", "Each mass is that of one parabolic band with as many electrons and the same conductivity or Seebeck coefficient. Those are of the electrons alone, and count the undoped crystal's own among them.", "While one sign of carrier conducts, the coefficient depends on how the relaxation time changes with energy, and not on its length. The second set of values has scattering in proportion to the density of states, which in doped crystals missed measurements by more, nearly always falling short, and sometimes had the wrong sign.", "Doping only moves the Fermi level in the static crystal's bands, which is crude at 10²¹ per cm³. Phonon drag and polarons are left out, and whether the crystal can be so doped or so heated isn't calculated.", "The remaining notes are on the crystal's structure and ground state.", "A real form can lie above another if it is made at high pressure or temperature. DFT can also misrank two forms, as r²SCAN puts rutile above anatase, and hcp Co above bcc."], "caution": "Some of these results are doubtful; see the notes after them.", "values": {"net_doping_per_cm3": [1e+18, 1e+19, 1e+20, 1e+21], "seebeck_coefficient_microvolt_per_K": {"300 K": [-18, -196, -102, -58], "600 K": [27, -102, -193, -116], "900 K": [23, -30, -239, -168]}, "seebeck_coefficient_with_scattering_by_density_of_states_microvolt_per_K": {"300 K": [124, 27, -31, -15], "600 K": [85, 100, -4, -30], "900 K": [69, 76, 66, -40]}, "conductivity_over_relaxation_time_1e18_per_ohm_m_s": {"300 K": [0.78, 1.9, 15, 120], "600 K": [3.3, 3.3, 14, 120], "900 K": [7.7, 7.5, 15, 120]}, "undoped_seebeck_coefficient_microvolt_per_K": {"300 K": 59, "600 K": 41, "900 K": 28}, "undoped_seebeck_coefficient_with_scattering_by_density_of_states_microvolt_per_K": {"300 K": 111, "600 K": 82, "900 K": 68}, "undoped_conductivity_over_relaxation_time_1e18_per_ohm_m_s": {"300 K": 0.86, "600 K": 3.4, "900 K": 7.8}, "undoped_carriers_of_each_sign_per_cm3": {"300 K": 1e+18, "600 K": 5.7e+18, "900 K": 1.7e+19}, "fermi_level_above_the_conduction_band_bottom_eV": {"300 K": [-0.04, 0.01, 0.12, 0.33], "600 K": [-0.09, -0.05, 0.08, 0.31], "900 K": [-0.12, -0.1, 0.03, 0.28]}, "conductivity_mass_in_electron_masses": {"300 K": [0.14, 0.15, 0.19, 0.24], "600 K": [0.19, 0.19, 0.21, 0.23], "900 K": [0.21, 0.21, 0.22, 0.23]}, "seebeck_mass_in_electron_masses": {"300 K": [0.49, 0.53, 0.79, 2.0], "600 K": [0.81, 0.82, 1.0, 2.2], "900 K": [1.3, 1.3, 1.5, 2.4]}, "highest_power_factor_over_relaxation_time_1e10_W_per_m_K2_s": {"300 K": 40, "600 K": 160, "900 K": 340}, "doping_at_that_power_factor_per_cm3": {"300 K": 1e+21, "600 K": 1e+21, "900 K": 1e+21}, "seebeck_coefficient_at_that_power_factor_microvolt_per_K": {"300 K": -58, "600 K": -116, "900 K": -168}, "with_a_coefficient_of_at_least_100_microvolt_per_K": {"highest_power_factor_over_relaxation_time_1e10_W_per_m_K2_s": {"300 K": 15}, "doping_at_that_power_factor_per_cm3": {"300 K": 1e+20}, "seebeck_coefficient_at_that_power_factor_microvolt_per_K": {"300 K": -100}}, "gap_of_these_bands_eV": 0.03}, "structure": {"cell": {"a": 5.619}, "sites": [["Ge", "4a", 0, 0, 0], ["Se", "4b", 0.5, 0.5, 0.5]], "relaxed_in": "r²SCAN", "starting_structure": "a calculated one from the Materials Project"}, "ground_state": {"method": "r²SCAN", "program": "dft", "energy_above_hull_meV_per_atom": 100, "magnetic_order": "none"}, "notes_on_the_results": {"notes": ["The undoped crystal's own electrons and holes change the coefficient by 10 μV/K or more up to 10¹⁹ per cm³ at 300 K, up to 10¹⁹ at 600 K and up to 10²⁰ at 900 K, and the second set's often at heavier doping and lower temperature too. Those values, of which some even have their sign reversed, hang on the gap, and on giving electrons and holes the same relaxation time. r²SCAN usually makes a gap too narrow. HSE06 gives these bands a gap of 0.14 eV.", "The bands have a gap of 0.03 eV, against a gap or overlap of under 0.05 eV without spin–orbit coupling. A narrow gap or an overlap can change much with the method, and these results with it.", "Within 0.3 eV of their bottom, the conduction bands have minima at L (4 valleys). Valleys with a barrier of under 15 meV between them count as one. Where two bands cross, the interpolation can make the crossing look like a valley.", "The sums count the calculated bands' states within 1.2 eV of the band edges, with BoltzTraP2's limit on the Fermi function's argument (fd._FD_XMAX) set to 60. For the second set, our script finds the mean squared velocity at each energy in bins of 0.005 meV, on up to eight randomly shifted k-meshes.", "BoltzTraP2 interpolated the bands from 425 k-points that symmetry leaves distinct, and misses further points near the edges by about 3 meV. As a check, the sums were repeated with those further points in the interpolation, and on a coarser mesh of the interpolated bands, each time with other random shifts. That changes the given tables of Seebeck coefficients and conductivities by 4% or less, with a coefficient's size taken as at least 86 μV/K and at most 500.", "If the real crystal has a gap, even HSE06 may leave it too narrow or closed, since the structure was relaxed without one, which can move the bonds that set it.", "The highest power factor is sought among the dopings of 10¹⁷ to 10²¹ per cm³ that give the coefficient the carriers' own sign, and leave the Fermi level within 0.5 eV of the gap. At 300, 600 and 900 K it is still rising at one of those limits. At 300 K its coefficient is under 100 μV/K in size, so the carriers' own conduction of heat would leave a poor thermoelectric.", "The remaining notes are on the crystal's structure and ground state.", "Another structure of this formula, one from Alexandria in space group R-3m, whose strongest bonds, judged by their lengths, form layers, lies 97 meV per atom below the crystal.", "The ground state's bands, in r²SCAN, touch or overlap only slightly, and that functional can close a real gap."]}, "run_times": {"this_property": ["r²SCAN+SOC single point with band energies, 4 runs (2 atoms, 432 k-points): from 7 s (bands at 45 k-points) to 11 s (bands at 187 k-points) on 4 vCPUs (AMD EPYC), summing to 33 s.", "BoltzTraP2, band interpolation and Boltzmann transport, 3 runs (2 atoms, 4 bands): from 42 s (453 irreducible k-points) to 59 s (425 irreducible k-points) on 4 vCPUs (AMD EPYC), summing to 2.4 min.", "BoltzTraP2, band interpolation and search for valleys (2 atoms, 4 bands, 425 irreducible k-points): 33 s on 4 vCPUs (Intel Xeon).", "Together these used 14 vCPU-minutes."]}}